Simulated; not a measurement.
{"formula": "YbNi4B", "space_group": "P6/mmm", "property": "magnetic moments under pressure", "method": {"name": "r²SCAN, from cells of slightly less and more volume with the shape and atoms relaxed, at 0 K", "program": "dft", "known_error": "In our tests of r²SCAN on three strongly magnetic metals, the net moment's fall with pressure was within 12% of the measured one in two of them, but three times too small in YFe₂, and in 29 crystals whose d ln m/d ln V was 1 or more, another meta-GGA found no magnetic order in half, and typically differed by a factor of two in the rest."}, "notes": ["The values leave out spin–orbit coupling.", "The remaining notes are on the crystal's structure and ground state.", "r²SCAN binds trivalent Yb too weakly, by about 0.6 eV for each Yb atom beyond its usual error, and divalent YbCl₂ by 0.4, in our tests against measurement. It also puts Yb's filled 4f levels too high, which narrows the gap of a compound of divalent Yb or closes it.", "r²SCAN can give a metal moments that are too large, or that the real one lacks, and can choose the wrong order."], "caution": "Some of these results are doubtful; see the notes after them.", "structure": {"cell": {"a": 4.937, "c": 6.828}, "sites": [["Yb", "1a", 0, 0, 0], ["Yb", "1b", 0, 0, 0.5], ["Ni", "2c", "1/3", "2/3", 0], ["Ni", "6i", 0.5, 0, 0.2923], ["B", "2d", "1/3", "2/3", 0.5]], "relaxed_in": "r²SCAN", "starting_structure": "a calculated one from the Materials Project"}, "values": {"log_moment_slope_with_log_volume": null, "hydrostatic_bulk_modulus_GPa": 166}, "ground_state": {"method": "r²SCAN", "program": "dft", "energy_above_hull_meV_per_atom": 0, "magnetic_order": "antiferromagnetic"}, "notes_on_the_results": {"notes": ["With 2% less and more volume (steps of 0.02 in ln V), and the shape and atoms relaxed, in the same magnetic order, the pressure changes by +3.47 and −3.16 GPa, which is a bulk modulus of 166 GPa. Each 1% of volume changes a by 0.37% and c by 0.26%.", "The integral of the spin density's size, which is 0.09 μB per atom, changes by +5.62% when squeezed and by +4.36% when stretched. Those make no single slope, as where the spin state changes. The squeezed side alone gives a d ln m/d ln V of −2.81 and the stretched side 2.18, and neither counts as a result.", "Its elastic constants didn't settle whether the structure is mechanically stable, and these results are for it with its symmetry kept.", "The remaining notes are on the crystal's structure and ground state.", "A further run with spin–orbit coupling ended with markedly other moments than the ground state's, which may or may not be the coupling's doing."]}, "run_times": {"this_property": ["r²SCAN relaxation in a fixed cell, with its SCF unconverged, 6 runs (24 atoms, 280 k-points, spin-polarised): 3.0 to 3.8 min each on 16 vCPUs (AMD EPYC), summing to 21 min.", "r²SCAN relaxation in a fixed cell, 6 runs (24 atoms, 280 k-points, spin-polarised): from 15 min (3 steps) to 23 min (4 steps) on 32 vCPUs (AMD EPYC), summing to 1.9 h.", "Together these used 66 vCPU-hours."]}}